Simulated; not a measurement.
{"formula": "PdTaF6", "space_group": "C2/m", "property": "relaxed structure and formation energy", "method": {"name": "r²SCAN+rVV10", "program": "dft", "known_error": "On layered crystals in our tests, it missed measured formation enthalpies by 0.08 eV per atom and volumes by 1.9% on average; but in 131 F-rich crystals, r²SCAN+rVV10, mostly without a U, made every volume smaller than the measured one, by 6% on average. Its competing phases and elements may have used any of our builds. Put on one zero, their energies agreed within 0.13 meV per atom in nine of ten, but about one magnetic run in fifty ended in another state."}, "notes": ["The values with spin–orbit coupling rest on a further run, with no atom moved and the spins started along c. All the others leave it out.", "The hull is built from a list of measured and predicted phases of these elements, in the same method. Most of those were relaxed by a learned potential and then loosely by DFT, which in a few left the potential's cell as it was.", "In our tests the cohesive energies of 22 transition metals missed by 0.4 eV per atom on average, and a compound carries its elements' errors in proportion.", "A label such as F1 counts that element's sites, in the structure's order.", "Our list of phases has no other structure of this formula, so none was compared.", "Its gap is called direct or indirect in the zone of the magnetic cell, which is twice as large as the crystal's primitive cell and folds its bands.", "Without a U, the gap in r²SCAN+rVV10 of a compound with moments on an open d shell can be several times too narrow.", "r²SCAN+rVV10 can choose the wrong magnetic order, or give one to a crystal that really has none."], "values": {"formation_energy_eV_per_atom": -2.787, "energy_above_hull_meV_per_atom": 96, "cohesive_energy_eV_per_atom": 5.05, "band_gap_eV": 1.39, "gap_is_direct": true, "least_direct_gap_eV": 1.39, "density_g_per_cm3": 5.74, "volume_Å3_per_atom": 14.52, "magnetic_order": "antiferromagnetic", "kind_of_order_is_decided_in_this_method": true, "net_moment_μB_per_formula_unit": 0.0, "formation_energy_with_spin_orbit_eV_per_atom": -2.785, "band_gap_with_spin_orbit_eV": 1.34, "dimensions_of_bonding": 2, "is_polar": false, "nearest_neighbours_Å": {"Ta–F": 1.89, "Pd–F": 2.24}, "neighbours": {"Pd": "6 F (4 at 2.24 and 2 at 2.81 Å) [PdF₄ square, angles 84 to 96°]", "Ta": "6 F (2 at 1.89 and 4 at 1.92 Å) [TaF₆ octahedron]", "F1": "1 Ta at 1.89 Å and 1 Pd at 2.81 Å (Ta–F–Pd 109°)", "F2": "1 Ta at 1.92 Å and 1 Pd at 2.24 Å (Ta–F–Pd 151°)"}, "shortest_distances_of_other_pairs_Å": {"Pd–Ta": 3.87}, "lowest_mixture_of_other_formulas": [{"formula": "TaF5", "space_group": "C2/m", "share_of_atoms": 0.75, "formation_energy_eV_per_atom": -3.488, "structure_is_from": "the Materials Project"}, {"formula": "PdF2", "space_group": "Pa-3", "share_of_atoms": 0.188, "formation_energy_eV_per_atom": -1.429, "structure_is_from": "the Materials Project"}, {"formula": "Pd", "share_of_atoms": 0.062}], "energy_above_that_mixture_meV_per_atom": 96}, "structure": {"cell": {"a": 7.681, "b": 6.018, "c": 5.337, "beta": 109.67}, "sites": [["Pd", "2a", 0, 0, 0], ["Ta", "2d", 0, 0.5, 0.5], ["F", "4i", 0.2586, 0, 0.5187], ["F", "8j", 0.072, 0.2773, 0.7723]], "relaxed_in": "r²SCAN+rVV10", "before_relaxation": {"source": "a calculated one from the Alexandria database", "space_group": "P-1", "cell": {"a": 5.387, "b": 5.41, "c": 5.921, "alpha": 68.89, "beta": 63.32, "gamma": 65.27}, "sites": [["Pd", "1a", 0, 0, 0], ["Ta", "1h", 0.5, 0.5, 0.5], ["F", "2i", 0.1538, 0.7506, 0.6997], ["F", "2i", 0.2946, 0.5221, 0.2981], ["F", "2i", 0.3765, 0.184, 0.7447]]}}, "notes_on_the_results": {"notes": ["DFT reaches this structure both by itself and after a learned potential has taken the relaxation's first steps. No distortion of lower symmetry was looked for, except any that an order of spins or orbitals brings, so the crystal may be unstable against one.", "The crystal's relaxation began in space group P-1 with 8 atoms in the primitive cell, and ended within 0.03 Å of the higher symmetry of space group C2/m.", "Through its 6 F, Pd shares corners with 6 Ta. Through its 6 F, Ta shares corners with 6 Pd.", "The strongest bonds, judged by their lengths, form layers, and the shortest contact between those is Pd–F at 2.81 Å.", "The formation energy is relative to fcc Pd (ferromagnetic in r²SCAN+rVV10, unlike the real metal; the moments lower that metal by about 10 meV per Pd atom), bcc Ta and F₂ molecules.", "The PdF₂ in the mixture lies 18 meV per atom below its usual form, which is in space group P4_2/mnm (COD 2310524)."]}, "run_times": {"relaxation_and_ground_state": ["The learned potential PET-MAD, first guess at the structure, which DFT may not use (8 atoms): 22 s on 4 vCPUs (AMD EPYC).", "r²SCAN+rVV10 single point, 10 runs: from 6 s (8 atoms, 48 k-points, light settings) to 16 s (16 atoms, 24 k-points, spin-polarised, light settings) on 4 vCPUs, summing to 1.9 min.", "r²SCAN+rVV10 single point, 7 runs (spin-polarised): from 6 s (8 atoms, 150 k-points, light settings) to 14 s (8 atoms, 384 k-points) on 16 vCPUs (AMD EPYC), summing to 71 s.", "r²SCAN+rVV10 relaxation, 10 runs (spin-polarised): from 8 s (8 atoms, 80 k-points, 2 steps) to 40 s (8 atoms, 180 k-points, 18 steps) on 16 vCPUs (AMD EPYC), summing to 3.2 min.", "r²SCAN+rVV10 single point with band energies, 3 runs (16 atoms, spin-polarised): from 7 s (32 k-points, bands at 16 k-points) to 31 s (180 k-points, bands at 170 k-points) on 16 vCPUs (AMD EPYC), summing to 61 s.", "r²SCAN+rVV10+SOC single point with band energies (16 atoms, 32 k-points, bands at 16 k-points): 21 s on 16 vCPUs (AMD EPYC).", "Together these used 1.7 vCPU-hours."]}}